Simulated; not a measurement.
{"property": "adsorption energy", "adsorbate": "O", "adsorbate_name": "oxygen atom", "adsorbate_formula": "O", "surface": "bare IrO₂(110)", "series": ["Adsorption of single atoms on bare IrO₂(110), changing the element", "Adsorption of OHx on bare IrO₂(110), changing the number of H", "Adsorption of O on the bare (110) faces of rutile oxides, changing the metal"], "definition": "The energy of the slab with one adsorbate, less those of the relaxed clean slab and the free adsorbate, so that a negative one means binding. It has no zero-point, thermal or spin–orbit term.", "method": "Plane-wave PAW DFT, with a dipole correction and Gaussian smearing of 0.2 eV, extrapolated to none. r²SCAN+rVV10 relaxed the slabs at a cutoff of 570 eV with a shifted 2×2 mesh, and their energies are single points with a Γ-centred 3×3 mesh. rev-vdW-DF2, vdW-DF2 and RPBE each relaxed the lowest structure and its references again, with no search of its own (so a looser form may be lower in it) and with the slab scaled to its own lattice, at 510 eV (570 for vdW-DF2). The free adsorbate is in a box, at Γ with 0.01 eV of smearing. The DFT code's cutoffs are the middle of a smooth edge, and its single points have its search for lower electronic states. Its runs with the adsorbate are spin-polarised, with a free moment.", "slab": "The slab was cut from the bulk crystal, with 3 trilayers. The lowest is held at the bulk's places. Its cell has 72 O and 36 Ir, and one adsorbate on one side, which is 0.83 per nm².", "search": "The learned potential PET-MAD with D3 and another learned potential proposed poses from 128 starts and 8 further moves. DFT took a few steps in 6 trials, and went on to relax 2. The search didn't look for reactions with the surface or for sites beneath it, which may lie lower. Starts were put in contact, so a barrier may lie between the gas and a structure here.", "known_errors": "Against 5 measured energies of small molecules on RuO₂, IrO₂ and TiN, r²SCAN+rVV10 failed our check. It missed them by 0.47 eV on average (41% of their mean), mostly binding too strongly. The other methods' errors in the energies were 31% in rev-vdW-DF2, 17% in vdW-DF2 and 36% in RPBE. Against the RPA on its own structures, on Cu, Ru, Mo and TiN, r²SCAN+rVV10 bound molecules more strongly by 0.42 eV on average (44%, in 38 cases), and atoms and radicals by 0.45 eV (12%, in 17). rev-vdW-DF2 did so by 21% and 13%. In 70 random cases, two searches that were at least as thorough as this one differed by over 0.05 eV in five (by up to 1.2 eV, or about 50%), and in a sixth only one of them found a minimum with the molecule whole. So a lower structure is missed in a few per cent or more. In 25 cases, 1.3 to 2 times the area moved the energy by 0.02 eV on average (1%), and 0.19 at most. On ten metallic faces two more held layers moved CO's and O's energies by 0.06 eV on average (2%), and by 0.13 at most.", "notes": ["This thin slab shears by about 0.2 Å across its rows, which a thick one may not."], "adsorption_energy_eV": {"r²SCAN+rVV10": -4.16, "rev-vdW-DF2": -4.32, "vdW-DF2": -3.82, "RPBE": -3.82}, "agreement": "The 4 functionals agree on the sign. They span 0.50 eV, or 12% of r²SCAN+rVV10's value.", "the_same_from_half_of_O2_eV": {"r²SCAN+rVV10": -1.33, "rev-vdW-DF2": -1.23, "vdW-DF2": -1.12, "RPBE": -0.92}, "in_r²SCAN+rVV10": {"geometry": {"about": "A bond here is a distance within 0.4 Å of the sum of two covalent radii, or 0.3 Å with H.", "binding": "It is bonded to 1 Ir of the surface.", "bonds_to_the_surface": {"adsorbate O to surface Ir (which had 5 O among its neighbours)": {"ang": [1.76], "bond_index_ICOBI": [1.36]}}, "height_of_its_lowest_O_over_the_outermost_O_ang": 0.69, "largest_move_in_the_slab_but_for_H_ang": {"Ir": 0.18}, "shortest_distance_to_its_periodic_images_ang": 11.4}, "parts_of_the_energy_eV": {"straining_the_slab": 0.42, "joining_the_two_in_those_shapes": -4.58}, "rVV10's_term_within_the_whole_eV": -0.1, "bader_charges_e": {"net_on_the_adsorbate's_atoms": -0.53, "at_its_closest_bonds_before_and_after": {"surface Ir (which had 5 O among its neighbours)": [1.64, 2.02]}}, "work_function_clean_and_covered_eV": [6.08, 6.41], "d_band_centre_of_the_clean_site_from_the_fermi_level_eV": {"Ir": -1.92}, "moments_muB": {"free_adsorbate": 2.0, "clean_slab": 0.0, "slab_with_the_adsorbate": 0.67, "of_which_on_the_adsorbate_by_hirshfeld": -0.82, "largest_on_an_atom_of_the_slab": {"Ir": -0.65}}, "vibrations": {"about": "Harmonic and unscaled. The slab is fixed. Modes against the surface are rough, and those under 100 cm⁻¹ aren't listed.", "adsorbed_per_cm": [794, 229, 201], "change_of_zero_point_energy_on_adsorption_eV": 0.08}, "structure": {"about": "In Å, from the slab's nearest atom, with z along the outward normal.", "cell_ang": [[11.395, 0.0, 0.0], [-4.374, 10.522, 0.0], [0.0, 0.0, 26.0]], "adsorbate": ["O -0.04 -0.06 1.76"], "nearest_atoms_of_the_slab": ["Ir 0.00 0.00 0.00", "O -1.99 -0.13 -0.15", "O 0.64 -1.89 -0.15", "O 1.99 0.13 -0.07", "O -0.64 1.89 -0.07", "O -1.76 -2.64 1.07", "O 1.78 2.67 1.07", "Ir 2.62 -1.76 -0.18", "Ir -2.63 1.75 -0.18", "O 0.06 0.09 -2.04"]}}, "as_the_other_functionals_relaxed_it": {"rev-vdW-DF2": {"lattice_longer_by_percent": 0.6, "bond_from_its_O_to_Ir_ang": 1.77}, "vdW-DF2": {"lattice_longer_by_percent": 3.3, "bond_from_its_O_to_Ir_ang": 1.8}, "RPBE": {"lattice_longer_by_percent": 1.7, "bond_from_its_O_to_Ir_ang": 1.78}}, "orbital_levels_from_the_vacuum_eV": {"about": "An empty level within 1.2 eV of the vacuum is left out.", "r²SCAN+rVV10": {"free_adsorbate": {"highest_filled": -7.89, "lowest_empty": -5.43}}}, "runs_below": "They are those on the slab with its adsorbate, and any that ran out of memory. The references' had like inputs, and are left out with their warnings. The first steps were stopped after six on purpose, which the DFT code can call a failure.", "run_times": ["relaxations with a learned potential, and not DFT (109 atoms): 11 s on one shared H100.", "search for poses with the learned potential PET-MAD-S 1.6.0 and D3 (109 atoms): 720 s on 16 vCPUs (AMD EPYC).", "r²SCAN+rVV10 first steps from several poses in the DFT code, 2 runs (109 atoms): 405 to 1,034 s each on 8 vCPUs (AMD EPYC).", "r²SCAN+rVV10 relaxation, 2 runs (109 atoms): 248 to 620 s each on 8 vCPUs (AMD EPYC).", "r²SCAN+rVV10 forces at displaced structures, for vibrations, in the DFT code (109 atoms): 605 s on 8 vCPUs (AMD EPYC).", "r²SCAN+rVV10 single point, 2 runs (109 atoms): 2,429 to 3,137 s each on 16 vCPUs (AMD EPYC).", "run in the DFT code that needed more memory, 3 runs: 382 to 729 s each on 8 vCPUs (AMD EPYC).", "rev-vdW-DF2 relaxation (109 atoms): 385 s on 8 vCPUs (AMD EPYC).", "rev-vdW-DF2 single point (109 atoms): 316 s on 16 vCPUs (AMD EPYC).", "vdW-DF2 relaxation (109 atoms): 186 s on 16 vCPUs (AMD EPYC).", "vdW-DF2 single point (109 atoms): 465 s on 16 vCPUs (AMD EPYC).", "RPBE relaxation (109 atoms): 281 s on 8 vCPUs (AMD EPYC).", "RPBE single point (109 atoms): 340 s on 16 vCPUs (AMD EPYC).", "r²SCAN+rVV10 forces at displaced structures, for vibrations, in the DFT code (109 atoms): 661 s on 16 vCPUs (AMD EPYC)."]}